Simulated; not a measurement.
{"formula": "Ni2In3", "space_group": "P-3m1", "property": "lattice thermal conductivity", "of": {"temperature_K": 300}, "method": {"name": "the phonons' Boltzmann equation with three-phonon, four-phonon and isotope scattering but none by electrons, and wave-like tunnelling between branches, on forces from r²SCAN", "program": "The DFT code, phono3py 4.13 and FourPhonon 1.3, with our own scripts for the force constants", "known_error": "In our test on six metals, against the lattice's part in published calculations that have the electrons' scattering, three came within 15% and three were about 2 to 4 times too high, and four carbides and nitrides that we checked for their high values were 4 to 9 times too high."}, "notes": ["The conductivity is a mean over directions, for the perfect lattice as it is at 0 K, whether or not that survives to this temperature.", "The force constants were fitted to the forces in 114 randomly displaced supercells, without the long-range forces of Born charges, which need a gap.", "In r²SCAN the crystal has no gap, or one of under 0.1 eV. Heat that electrons carry, which is most of a good metal's, is left out, and so is their scattering of phonons. In our test, InAs, InSb and black phosphorus, whose calculated gaps are under 0.1 eV, came within 13% of their measured conductivities. Cu, TiC and θ-TaN came within 15% of the lattice's part in published calculations that have that scattering, but W was 4 times as high. Al was about 2 to 3.5 times as high as published even without it.", "The strongest bonds set the cubic forces' share, which says little of a loosely held atom.", "The carriers' medians are weighted by the heat that each mode carries, and that of the free path needn't be the product of the other two. These medians follow whichever modes still carry the heat, so more scattering can raise them.", "Branches are counted from the lowest at each wavevector.", "The phonons' mesh has 2,475 wavevectors, and a listed mode's share of the heat is that of all its equivalent wavevectors together. The modes nearest Γ also stand for the longer waves that the mesh misses, so their shares, and those of the lowest frequencies, depend on the mesh.", "Tunnelling between branches is in the conductivity, and is left out of the shares of the heat and of the medians. Tunnelling isn't calculated again for any figure in grains, with one isotope or without four-phonon scattering.", "The grains' walls are taken to scatter every phonon.", "The heat capacity and the diffusivity too are the vibrations' alone.", "The supercells' electrons are smeared by 0.2 eV, which weakens any anomaly that comes from the Fermi surface.", "Wavevectors q are in the reciprocal axes of the conventional cell."], "values": {"conductivity_W_per_m_K": 3.3, "conductivity_by_axis_W_per_m_K": {"a": 2.9, "b": 2.9, "c": 4.2}, "isotopically_pure_conductivity_W_per_m_K": 3.3, "conductivity_in_100_nm_grains_W_per_m_K": 2.5, "lattice_thermal_diffusivity_mm2_per_s": 1.5, "isochoric_heat_capacity_MJ_per_m3_K": 2.26, "heat_carriers": {"median_free_path_nm": 20, "median_speed_km_per_s": 2.2, "median_lifetime_ps": 8.1, "percent_of_heat_capacity_that_carries_half_the_heat": 1.2}, "frequency_below_which_heat_is_carried_cm-1": {"50%": 57, "90%": 138}, "percent_of_heat_by_frequency_cm-1": {"0 to 20": 9, "20 to 40": 26, "40 to 60": 19, "60 to 80": 14, "80 to 100": 10, "100 to 120": 8, "120 to 140": 7, "140 to 160": 4, "160 to 180": 2, "over 180": 4}, "percent_of_heat_by_branch": {"1": 19, "2": 23, "3": 30, "4": 4, "5": 6, "6": 4, "7 to 15": 14}, "modes_that_carry_the_most_heat": [{"branch": 3, "at": "q = (1/15, 0, 0)", "equivalent_wavevectors": 6, "frequency_cm-1": 26, "speed_km_per_s": 4.3, "lifetime_ps": 38, "percent_of_heat": 4.6}, {"branch": 3, "at": "q = (1/15, 0, 1/11)", "equivalent_wavevectors": 6, "frequency_cm-1": 38, "speed_km_per_s": 4.5, "lifetime_ps": 28, "percent_of_heat": 3.3}, {"branch": 2, "at": "q = (1/15, 0, 0)", "equivalent_wavevectors": 6, "frequency_cm-1": 15, "speed_km_per_s": 2.5, "lifetime_ps": 67, "percent_of_heat": 2.8}, {"branch": 1, "at": "q = (1/15, 0, 0)", "equivalent_wavevectors": 6, "frequency_cm-1": 13, "speed_km_per_s": 2.2, "lifetime_ps": 80, "percent_of_heat": 2.5}, {"branch": 3, "at": "q = (0, 1/15, 1/11)", "equivalent_wavevectors": 6, "frequency_cm-1": 37, "speed_km_per_s": 4.4, "lifetime_ps": 19, "percent_of_heat": 2.2}, {"branch": 3, "at": "q = (1/15, 1/15, 1/11)", "equivalent_wavevectors": 12, "frequency_cm-1": 51, "speed_km_per_s": 4.2, "lifetime_ps": 12, "percent_of_heat": 2.0}, {"branch": 1, "at": "q = (0, 1/15, 1/11)", "equivalent_wavevectors": 6, "frequency_cm-1": 20, "speed_km_per_s": 2.4, "lifetime_ps": 53, "percent_of_heat": 1.8}, {"branch": 3, "at": "q = (0, 0, 1/11)", "equivalent_wavevectors": 2, "frequency_cm-1": 28, "speed_km_per_s": 4.8, "lifetime_ps": 28, "percent_of_heat": 1.5}], "heat_capacity_weighted_anharmonic_linewidth_percent_of_frequency": 2.6, "cubic_forces_at_classical_thermal_displacements_percent_of_harmonic": 19, "four_phonon_percent_of_heat_carrying_phonons_scattering": 7, "tunnelling_percent_of_conductivity": 5}, "structure": {"cell": {"a": 4.384, "c": 5.286}, "sites": [["Ni", "2d", "1/3", "2/3", 0.1413], ["In", "1a", 0, 0, 0], ["In", "2d", "1/3", "2/3", 0.6466]], "relaxed_in": "r²SCAN", "starting_structure": "a measured one from the Crystallography Open Database"}, "ground_state": {"method": "r²SCAN", "program": "dft", "energy_above_hull_meV_per_atom": 0, "magnetic_order": "none"}, "notes_on_the_results": {"notes": ["The conductivity would be 8% higher without four-phonon scattering, and 1% lower in the relaxation-time approximation.", "Our own correction for the longest sound waves, which phono3py's mesh samples poorly, gives 10% of the conductivity.", "A separate calculation of its harmonic spectrum, by frozen waves, found no imaginary mode at its own wavevectors."]}, "run_times": {"this_property": ["Drawing of randomly displaced supercells: 1 s on 4 vCPUs (Intel Xeon).", "r²SCAN single point, 118 runs: from 9 s (20 atoms, 48 k-points) to 90 s (30 atoms, 36 k-points) on 16 vCPUs, summing to 50 min.", "phono3py and FourPhonon, phonon Boltzmann transport with three-phonon scattering and randomly sampled four-phonon processes, after a fit of force constants to given forces (5 atoms, 2,475 three-phonon q-points): 2.8 min on 16 vCPUs (AMD EPYC).", "Together these used 14 vCPU-hours."]}}